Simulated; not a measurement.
{"formula": "Li6Co2O7", "space_group": "P-1", "property": "magnetic ground state among collinear orders", "method": {"name": "r²SCAN+U (U = 2.3 eV on Co)", "program": "dft", "known_error": "On oxides and halides with a U in our tests, it told rightly whether a magnet has a net moment or is an antiferromagnet in 158 of 184, missed measured ordered moments by 0.3 μB on average, and gave an order to 10 of 11 that really have none. Its competing phases and elements may have used any of our builds. Put on one zero, their energies agreed within 0.13 meV per atom in nine of ten, but about one magnetic run in fifty ended in another state."}, "notes": ["The moments are spins alone, and a site's is that within a sphere whose radius is about 0.4 of its atom's shortest bond.", "A label such as O1 counts that element's sites, in the structure's order.", "In our tests on oxides, the gap in r²SCAN with a U missed measured ones by 0.5 eV on average, and was about as often too wide as too narrow."], "caution": "Some of these results are doubtful; see the notes after them.", "values": {"magnetic_order": "antiferromagnetic", "kind_of_order_is_decided_in_this_method": true, "net_moment_μB_per_formula_unit": 0.0, "site_moments_μB": {"Co": [0.97, -0.97], "O1": [0.07, -0.07], "O3": [0.05, -0.05], "O4": [0.11, -0.11]}, "list_of_orders": [{"order": "the ground state's order (spins opposed in all of the Co–Co pairs at 2.83 Å, all at 2.88 Å, none at 3.93 Å and none at 4.85 Å)", "energy_meV_per_magnetic_atom": -5.0}, {"order": "spins opposed in all of the Co–Co pairs at 2.83 Å, none at 2.88 Å, none at 3.93 Å and 2/3 at 4.85 Å", "energy_meV_per_magnetic_atom": -4.7}, {"order": "spins opposed in all of the Co–Co pairs at 2.83 Å, none at 2.88 Å, none at 3.93 Å and all at 4.85 Å", "energy_meV_per_magnetic_atom": -4.5}, {"order": "spins opposed in all of the Co–Co pairs at 2.83 Å, all at 2.88 Å, none at 3.93 Å and 1/3 at 4.85 Å", "energy_meV_per_magnetic_atom": -4.2}, {"order": "parallel spins", "energy_meV_per_magnetic_atom": 0}, {"order": "spins opposed in all of the Co–Co pairs at 2.83 Å, all at 2.88 Å, all at 3.93 Å and none at 4.85 Å", "energy_meV_per_magnetic_atom": 0.4}]}, "structure": {"cell": {"a": 4.845, "b": 4.94, "c": 5.614, "alpha": 88.25, "beta": 73.31, "gamma": 79.48}, "sites": [["Li", "2i", 0.2649, 0.5772, 0.4416], ["Li", "2i", 0.2666, 0.1322, 0.1646], ["Li", "2i", 0.2816, 0.1356, 0.7038], ["Co", "2i", 0.2513, 0.6339, 0.9322], ["O", "1a", 0, 0, 0], ["O", "2i", -0.0036, 0.494, 0.2258], ["O", "2i", 0.4645, 0.7598, 0.6453], ["O", "2i", 0.4795, 0.714, 0.1211]], "relaxed_in": "r²SCAN+U (U = 2.3 eV on Co)", "starting_structure": "a calculated one from the Open Quantum Materials Database"}, "ground_state": {"method": "r²SCAN+U", "program": "dft", "energy_above_hull_meV_per_atom": 47}, "notes_on_the_results": {"notes": ["By their coarse meshes of k-points, the list's energies can be several meV off.", "Spins are opposed in all of the Co–Co pairs at 2.82 Å and in all at 2.88 Å. The spins form (0 1 −1) layers 1.5 to 2.2 Å apart, two up and two down. The pairs that O bridges at over 140° are Co–O–Co at 3.93 Å (180°), all parallel.", "This is the lowest state found from 22 collinear starts. The list's distances and energies, per Co, are from rougher runs with fewer k-points, on the structure relaxed from parallel spins. With the two compared states relaxed and with the full k-points, this state lies 5.3 meV per Co below parallel spins. The list leaves out further states, from −0.1 up.", "The electrons with a U may settle in several states, and this is the lowest that a search found in this cell. A run that starts from free atoms' orbitals, with high parallel spins, ends instead in a metal with moments of 2.4 μB. That lies 62 meV per atom above the lowest state that a search of the orbitals finds, with both on a starting guess that a learned potential had relaxed and DFT hadn't."]}}